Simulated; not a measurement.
{"material": "amorphous Y₀.₇Hf₀.₃O₁.₆₅ on monolayer MoSe₂", "family": "amorphous insulators on monolayer channels", "design": {"channel": "MoSe2", "host": "Y", "guest": "Hf", "share": 0.3, "nitrogen": 0}, "what": "one periodic stack of amorphous Y₀.₇Hf₀.₃O₁.₆₅ and monolayer MoSe₂, with two interfaces", "formula": "Hf13Mo12Y30H8O75Se24", "method": "A stack is periodic, with one perfect trigonal prismatic sheet of 12 formula units between the two faces of a film of the insulator. The film was melted and quenched alone by the learned potential PET-MAD, with every mass set to 25 u, and four hydrogens on each face, which extra anions balance (two H₂O in an oxide). Restraints kept it within 21 Å, the anions apart, and each hydrogen on an anion near its face. That potential, with D3's dispersion, laid the sheet on the film and set the stack's height. Then r²SCAN+rVV10 relaxed its atoms for up to about eight steps at Γ, and r²SCAN at one other k-point lined up the sheet and the film's middle by the potentials at their atoms. The insulator's edges are medians over 6 cells of the glass alone, which PET-MAD quenched and r²SCAN relaxed. They are from PBE0 with 1/ε∞ of exact exchange, in one snapshot of PET-MAD's zero-point and 300 K vibrations. The sheet is cut from the 2H crystal, as r²SCAN+rVV10 relaxes that. Its edges are the free sheet's in HSE06, each moved as spin–orbit coupling moves r²SCAN's. The code is our DFT code, but for the crystal, the spin–orbit shifts and the glass's ε∞, which are VASP's.", "check_against_measurements": {"summary": "This method failed its check, against 20 barriers for holes by photoemission on MoS₂ and WS₂ of one or more layers. A change of insulator was 1.31 eV off (root mean square), where 0.5 was allowed and predicting no change gives 1.28. The values were 1.0 eV off, and the worst, one each of TiO₂ and ZnO, 2.5 eV. Three changes of channel on silica were 0.95 eV off, against 0.57. Six conduction edges by internal photoemission were from 0.4 eV too low to 1.4 eV too high. These figures are from before hydrogen was tethered to the anions in the melt. The channel's gap, which the barrier for electrons subtracts, is unchecked, as are the density, the permittivity and the bonds.", "properties": {}}, "caveats": ["The barriers rest on the dipoles of the film's faces, which the potential and the assumed amount of hydrogen set, and the standard errors leave that out. The potential feels no long-range field, and nothing keeps a film unpolarised. So a stack's barriers are for the film's middle, between faces whose own can differ by 2 eV. An insulator that is grown on a sheet may meet it quite differently, and its screening of the sheet's gap isn't included.", "A stack has a gap if r²SCAN gives it over 0.3 eV at its one k-point. The others are averaged in, and the mean is unsound if they are the majority.", "By our own rule, a cell is partly crystallised if its cations' strongest Bragg peak is over half a perfect crystal's. Glassy ones have 0.15 to 0.4 of it, and some lie between.", "The hybrid's gaps of these glasses can miss those of real films by about 2 eV either way. Silica's is 9.9 eV against a measured 8.9 (Afanas'ev and Stesmans, 2000).", "The quick quench leaves defects in some films, such as molecules of water, or silicon with under four anions."], "this_stack": {"electron_barrier_ev": 3.135, "hole_barrier_ev": 0.961, "r2scan_gap_at_one_k_point_ev": 1.485}, "mean_of_all_stacks": {"electron_barrier_ev": 2.938, "hole_barrier_ev": 1.156, "percent_with_a_gap": 100.0}, "partly_crystallised": false, "strongest_bragg_peak_of_the_cations": 0.291, "closest_pair_across_without_hydrogen": {"atoms": "Se–O", "angstrom": 2.96}, "hydrogens_on_no_anion": 0, "oxygens_with_two_or_more_hydrogens": 0, "quench_ps": 15.0, "structure_from_learned_potential": {"lattice_angstrom": [[11.46, 0.0, 0.0], [-5.73, 9.924, 0.0], [0.0, 0.0, 23.114]], "sites_fractional": [["Mo", 0.1476, 0.6483, 0.0575], ["Se", 0.8118, 0.3147, 0.9852], ["Se", 0.8135, 0.3169, 0.1288], ["Mo", 0.3133, 0.9826, 0.0585], ["Se", 0.9826, 0.6513, 0.9864], ["Se", 0.9803, 0.6472, 0.129], ["Mo", 0.1447, 0.1473, 0.0585], ["Se", 0.813, 0.8142, 0.9869], ["Se", 0.8127, 0.8156, 0.1298], ["Mo", 0.3087, 0.4783, 0.0574], ["Se", 0.9796, 0.1475, 0.9859], ["Se", 0.9787, 0.1498, 0.1294], ["Mo", 0.4799, 0.8181, 0.0586], ["Se", 0.1456, 0.4811, 0.9848], ["Se", 0.1433, 0.4791, 0.1287], ["Mo", 0.4803, 0.3151, 0.0577], ["Se", 0.1463, 0.9818, 0.9868], ["Se", 0.1456, 0.981, 0.1305], ["Mo", 0.646, 0.649, 0.0581], ["Se", 0.3118, 0.3124, 0.9867], ["Se", 0.313, 0.3141, 0.1286], ["Mo", 0.8132, 0.9825, 0.058], ["Se", 0.4767, 0.6493, 0.9889], ["Se", 0.4749, 0.6463, 0.1279], ["Mo", 0.6471, 0.1489, 0.0579], ["Se", 0.3142, 0.8172, 0.9863], ["Se", 0.3124, 0.8159, 0.1298], ["Mo", 0.8141, 0.4826, 0.0566], ["Se", 0.4796, 0.1482, 0.9862], ["Se", 0.4812, 0.1498, 0.1295], ["Mo", 0.9803, 0.8155, 0.0585], ["Se", 0.6461, 0.483, 0.9857], ["Se", 0.6481, 0.4832, 0.1285], ["Mo", 0.9786, 0.3145, 0.0567], ["Se", 0.6465, 0.9819, 0.9863], ["Se", 0.6475, 0.9828, 0.1301], ["Y", 0.4471, 0.5791, 0.6617], ["Y", 0.0572, 0.6414, 0.8283], ["Y", 0.9597, 0.6443, 0.5853], ["O", 0.5775, 0.3605, 0.254], ["Y", 0.6502, 0.7845, 0.5431], ["O", 0.2481, 0.4368, 0.6241], ["O", 0.7213, 0.4841, 0.6138], ["Y", 0.1627, 0.8197, 0.4355], ["Hf", 0.0201, 0.9496, 0.5276], ["O", 0.2479, 0.8629, 0.7734], ["O", 0.8354, 0.892, 0.8421], ["O", 0.5153, 0.4716, 0.3429], ["O", 0.6518, 0.4878, 0.7906], ["O", 0.0765, 0.2795, 0.7563], ["O", 0.4249, 0.3749, 0.4752], ["O", 0.5668, 0.6258, 0.8645], ["O", 0.2367, 0.5308, 0.522], ["Hf", 0.5705, 0.5478, 0.4234], ["Y", 0.7255, 0.9255, 0.2755], ["O", 0.7602, 0.2564, 0.4426], ["Y", 0.302, 0.1587, 0.435], ["O", 0.3479, 0.0081, 0.457], ["O", 0.4071, 0.5911, 0.4109], ["O", 0.5127, 0.9517, 0.7294], ["O", 0.0585, 0.9544, 0.439], ["Y", 0.4247, 0.3388, 0.8028], ["O", 0.7407, 0.1388, 0.5593], ["O", 0.644, 0.7404, 0.4529], ["O", 0.5673, 0.0087, 0.3996], ["O", 0.8075, 0.4329, 0.3465], ["Y", 0.7676, 0.993, 0.7755], ["Y", 0.8477, 0.8843, 0.3995], ["O", 0.3103, 0.0743, 0.2637], ["Hf", 0.5142, 0.813, 0.414], ["Hf", 0.0809, 0.4484, 0.5924], ["O", 0.3985, 0.7779, 0.3422], ["Y", 0.3879, 0.5922, 0.3073], ["O", 0.3087, 0.402, 0.8587], ["O", 0.9183, 0.9604, 0.7231], ["O", 0.7718, 0.1405, 0.6741], ["O", 0.7706, 0.6521, 0.3868], ["Y", 0.9028, 0.1906, 0.4704], ["O", 0.3024, 0.7411, 0.4595], ["O", 0.8675, 0.9869, 0.4999], ["Hf", 0.2067, 0.5361, 0.4322], ["O", 0.2267, 0.6112, 0.2504], ["O", 0.6555, 0.8331, 0.3545], ["O", 0.0301, 0.2646, 0.5488], ["O", 0.3609, 0.4147, 0.7308], ["O", 0.9577, 0.7495, 0.6698], ["Y", 0.0333, 0.5359, 0.3089], ["O", 0.2545, 0.1414, 0.7622], ["Hf", 0.844, 0.8387, 0.6523], ["O", 0.7286, 0.9189, 0.6224], ["Hf", 0.925, 0.3132, 0.7239], ["Y", 0.7251, 0.2935, 0.6206], ["Y", 0.5583, 0.0815, 0.4867], ["Y", 0.223, 0.4729, 0.7892], ["O", 0.5698, 0.8452, 0.8195], ["O", 0.9421, 0.3149, 0.2973], ["Y", 0.2644, 0.3509, 0.5392], ["O", 0.4654, 0.1892, 0.3633], ["O", 0.2401, 0.0308, 0.6627], ["O", 0.3912, 0.3046, 0.6049], ["Y", 0.7708, 0.6553, 0.8491], ["O", 0.5488, 0.2367, 0.5452], ["Y", 0.8424, 0.4725, 0.4435], ["O", 0.5166, 0.1465, 0.6533], ["O", 0.6036, 0.7001, 0.2536], ["Hf", 0.3585, 0.1097, 0.5941], ["O", 0.076, 0.8056, 0.5247], ["O", 0.0272, 0.4826, 0.7745], ["O", 0.186, 0.4844, 0.3469], ["Y", 0.4205, 0.9812, 0.3262], ["Y", 0.5624, 0.9709, 0.6383], ["O", 0.5117, 0.2054, 0.8105], ["Y", 0.7492, 0.2089, 0.3452], ["O", 0.4607, 0.7539, 0.6073], ["O", 0.5205, 0.5679, 0.5676], ["Hf", 0.3311, 0.7533, 0.5488], ["O", 0.0568, 0.5833, 0.4111], ["Y", 0.408, 0.0763, 0.7367], ["O", 0.1122, 0.3285, 0.4385], ["O", 0.0001, 0.0269, 0.61], ["O", 0.8571, 0.5212, 0.868], ["Y", 0.1883, 0.2378, 0.6895], ["O", 0.8472, 0.7774, 0.5675], ["O", 0.5381, 0.8761, 0.5029], ["Y", 0.739, 0.5574, 0.303], ["Hf", 0.3907, 0.2547, 0.3017], ["O", 0.81, 0.1926, 0.7948], ["O", 0.9536, 0.674, 0.273], ["Hf", 0.8849, 0.1178, 0.6056], ["O", 0.2286, 0.1941, 0.3549], ["O", 0.6778, 0.6779, 0.6854], ["O", 0.395, 0.95, 0.5732], ["O", 0.3536, 0.65, 0.7304], ["O", 0.9432, 0.4464, 0.6492], ["O", 0.9366, 0.4655, 0.5332], ["O", 0.2159, 0.1167, 0.5325], ["O", 0.7593, 0.359, 0.7253], ["O", 0.6873, 0.5069, 0.4831], ["O", 0.6278, 0.0475, 0.2819], ["O", 0.9212, 0.935, 0.3038], ["Hf", 0.5717, 0.4273, 0.5535], ["O", 0.1636, 0.6579, 0.5968], ["Y", 0.0805, 0.2617, 0.3415], ["O", 0.0163, 0.273, 0.6541], ["Y", 0.726, 0.3291, 0.8175], ["O", 0.194, 0.8636, 0.3443], ["Y", 0.0852, 0.897, 0.2805], ["Hf", 0.3859, 0.7944, 0.7819], ["O", 0.9375, 0.7204, 0.7852], ["O", 0.2579, 0.6584, 0.8402], ["O", 0.2861, 0.3648, 0.2679], ["O", 0.8784, 0.1109, 0.381], ["Y", 0.0864, 0.9113, 0.7396], ["Y", 0.7803, 0.5595, 0.7117], ["H", 0.5962, 0.31, 0.226], ["H", 0.2518, 0.679, 0.2211], ["H", 0.2634, 0.3618, 0.2276], ["H", 0.5924, 0.673, 0.2135], ["H", 0.5511, 0.6496, 0.9026], ["H", 0.5717, 0.7683, 0.8385], ["H", 0.3818, 0.4841, 0.8755], ["H", 0.8269, 0.9193, 0.8807]]}, "structure_after_r2scan": {"lattice_angstrom": [[11.46, 0.0, 0.0], [-5.73, 9.924, 0.0], [0.0, 0.0, 23.114]], "sites_fractional": [["Mo", 0.1513, 0.597, 0.0574], ["Se", 0.8159, 0.2628, 0.9828], ["Se", 0.816, 0.2644, 0.1276], ["Mo", 0.3169, 0.9311, 0.0567], ["Se", 0.9885, 0.5979, 0.9842], ["Se", 0.9827, 0.595, 0.1285], ["Mo", 0.1487, 0.0952, 0.0564], ["Se", 0.8169, 0.7618, 0.9832], ["Se", 0.8152, 0.7613, 0.1272], ["Mo", 0.3124, 0.4259, 0.0561], ["Se", 0.9834, 0.0968, 0.9837], ["Se", 0.9815, 0.0962, 0.1278], ["Mo", 0.4835, 0.7649, 0.0567], ["Se", 0.1481, 0.4303, 0.9843], ["Se", 0.1474, 0.4277, 0.1288], ["Mo", 0.4832, 0.2628, 0.0556], ["Se", 0.1497, 0.9292, 0.9843], ["Se", 0.1479, 0.9282, 0.1287], ["Mo", 0.6493, 0.5951, 0.0546], ["Se", 0.3148, 0.2605, 0.984], ["Se", 0.3164, 0.2612, 0.1282], ["Mo", 0.8163, 0.9293, 0.0553], ["Se", 0.4791, 0.596, 0.9858], ["Se", 0.4807, 0.593, 0.1262], ["Mo", 0.6499, 0.0973, 0.0557], ["Se", 0.317, 0.7645, 0.9849], ["Se", 0.3183, 0.7659, 0.1283], ["Mo", 0.8182, 0.4306, 0.0544], ["Se", 0.4823, 0.0957, 0.9838], ["Se", 0.4846, 0.0982, 0.1285], ["Mo", 0.9833, 0.7615, 0.0561], ["Se", 0.6494, 0.4285, 0.9825], ["Se", 0.6522, 0.4311, 0.1258], ["Mo", 0.9818, 0.263, 0.0556], ["Se", 0.6492, 0.9298, 0.9839], ["Se", 0.6518, 0.9319, 0.1281], ["Y", 0.4487, 0.5965, 0.6629], ["Y", 0.0567, 0.662, 0.83], ["Y", 0.9611, 0.6614, 0.5853], ["O", 0.5814, 0.3772, 0.2545], ["Y", 0.6529, 0.7995, 0.544], ["O", 0.2501, 0.4531, 0.6254], ["O", 0.7231, 0.4993, 0.6129], ["Y", 0.1636, 0.835, 0.4363], ["Hf", 0.0212, 0.9659, 0.5285], ["O", 0.2544, 0.887, 0.7746], ["O", 0.8002, 0.8911, 0.8414], ["O", 0.5172, 0.4885, 0.3432], ["O", 0.6627, 0.5037, 0.7854], ["O", 0.0766, 0.301, 0.7549], ["O", 0.4247, 0.39, 0.4755], ["O", 0.544, 0.582, 0.8579], ["O", 0.2368, 0.5465, 0.5226], ["Hf", 0.5711, 0.5632, 0.4239], ["Y", 0.7231, 0.9408, 0.2776], ["O", 0.7594, 0.2711, 0.444], ["Y", 0.3003, 0.1737, 0.4346], ["O", 0.3486, 0.0241, 0.4564], ["O", 0.4078, 0.6062, 0.4113], ["O", 0.5233, 0.9693, 0.7318], ["O", 0.0595, 0.9717, 0.4396], ["Y", 0.434, 0.3711, 0.8064], ["O", 0.7405, 0.1519, 0.5621], ["O", 0.645, 0.7554, 0.4535], ["O", 0.5673, 0.0232, 0.4001], ["O", 0.8092, 0.4477, 0.3473], ["Y", 0.7508, 0.0138, 0.7692], ["Y", 0.8467, 0.8995, 0.4012], ["O", 0.3105, 0.0902, 0.2619], ["Hf", 0.5129, 0.8269, 0.4149], ["Hf", 0.0808, 0.4652, 0.5926], ["O", 0.3975, 0.7924, 0.3416], ["Y", 0.3883, 0.6054, 0.3079], ["O", 0.2714, 0.3837, 0.8578], ["O", 0.9165, 0.9773, 0.724], ["O", 0.7745, 0.1491, 0.6781], ["O", 0.7722, 0.6676, 0.3878], ["Y", 0.902, 0.206, 0.4728], ["O", 0.3043, 0.7563, 0.459], ["O", 0.8679, 0.0024, 0.5017], ["Hf", 0.2073, 0.5505, 0.4325], ["O", 0.222, 0.615, 0.2482], ["O", 0.6539, 0.8458, 0.3553], ["O", 0.0324, 0.2789, 0.5498], ["O", 0.3611, 0.4363, 0.7338], ["O", 0.9623, 0.7683, 0.6695], ["Y", 0.0336, 0.5474, 0.3099], ["O", 0.2594, 0.1615, 0.7601], ["Hf", 0.8444, 0.8538, 0.6543], ["O", 0.7292, 0.9331, 0.6238], ["Hf", 0.9248, 0.332, 0.7236], ["Y", 0.724, 0.3077, 0.6208], ["Y", 0.5574, 0.0948, 0.4879], ["Y", 0.2205, 0.4907, 0.7899], ["O", 0.5628, 0.8804, 0.8285], ["O", 0.9413, 0.3273, 0.2989], ["Y", 0.2654, 0.366, 0.5407], ["O", 0.4651, 0.2051, 0.3624], ["O", 0.2434, 0.0421, 0.6625], ["O", 0.3923, 0.3192, 0.6062], ["Y", 0.7663, 0.673, 0.8434], ["O", 0.5505, 0.2518, 0.5463], ["Y", 0.843, 0.4878, 0.4442], ["O", 0.5178, 0.1588, 0.6537], ["O", 0.5945, 0.7212, 0.2515], ["Hf", 0.3595, 0.1238, 0.5944], ["O", 0.0771, 0.8222, 0.5247], ["O", 0.0201, 0.5005, 0.7763], ["O", 0.1861, 0.496, 0.3476], ["Y", 0.4208, 0.9966, 0.3274], ["Y", 0.5628, 0.9852, 0.6382], ["O", 0.5143, 0.2299, 0.8134], ["Y", 0.7482, 0.2227, 0.3473], ["O", 0.4612, 0.7692, 0.608], ["O", 0.5213, 0.5829, 0.5685], ["Hf", 0.3322, 0.767, 0.5489], ["O", 0.0581, 0.598, 0.4113], ["Y", 0.4144, 0.1008, 0.7387], ["O", 0.1104, 0.3422, 0.4393], ["O", 0.0032, 0.0437, 0.6115], ["O", 0.855, 0.5461, 0.8698], ["Y", 0.192, 0.2598, 0.6907], ["O", 0.849, 0.7942, 0.5686], ["O", 0.539, 0.89, 0.5033], ["Y", 0.7425, 0.5722, 0.3048], ["Hf", 0.3913, 0.27, 0.3006], ["O", 0.8101, 0.2118, 0.7954], ["O", 0.9568, 0.6897, 0.2732], ["Hf", 0.8877, 0.1327, 0.6074], ["O", 0.2283, 0.2092, 0.3531], ["O", 0.6807, 0.6907, 0.686], ["O", 0.3962, 0.965, 0.572], ["O", 0.3569, 0.6709, 0.7325], ["O", 0.9436, 0.4696, 0.6503], ["O", 0.9386, 0.4794, 0.5333], ["O", 0.2177, 0.1326, 0.5328], ["O", 0.7528, 0.3653, 0.7228], ["O", 0.6874, 0.5212, 0.4834], ["O", 0.6277, 0.0652, 0.2822], ["O", 0.919, 0.9495, 0.3047], ["Hf", 0.5713, 0.4418, 0.5538], ["O", 0.1648, 0.6747, 0.5969], ["Y", 0.0766, 0.2723, 0.3443], ["O", 0.0149, 0.2953, 0.6533], ["Y", 0.7287, 0.3507, 0.8167], ["O", 0.1956, 0.8825, 0.3454], ["Y", 0.085, 0.9133, 0.2824], ["Hf", 0.3844, 0.8139, 0.7838], ["O", 0.9453, 0.7448, 0.7861], ["O", 0.2566, 0.6747, 0.8418], ["O", 0.3007, 0.3878, 0.2642], ["O", 0.8752, 0.1232, 0.3833], ["Y", 0.0922, 0.9335, 0.7379], ["Y", 0.79, 0.5734, 0.7085], ["H", 0.6068, 0.3208, 0.2335], ["H", 0.2542, 0.6996, 0.2286], ["H", 0.2653, 0.3797, 0.2257], ["H", 0.5812, 0.6885, 0.2123], ["H", 0.4954, 0.6144, 0.8801], ["H", 0.5844, 0.824, 0.8522], ["H", 0.302, 0.4308, 0.894], ["H", 0.8299, 0.9446, 0.8764]]}, "definitions": "The barrier for holes is the channel's valence edge less the insulator's, and that for electrons is the insulator's conduction edge less the channel's. By our own rule, the glass's valence edge passes over one filled level for every 20 anions, which in oxides usually puts it 0.2 to 0.7 eV under the highest, and with nitrogen can put it further. Its conduction edge passes over up to as many empty levels that are spread over fewer than ten atoms.", "run_times": ["r²SCAN and HSE06 on the channel in our DFT code, 2 runs (3 to 12 atoms): 10 to 58 s each on 16 vCPUs (AMD EPYC).", "melt, quench and vibrations of the glass with PET-MAD, 6 runs (98 atoms): 1,055 to 2,148 s each on 4 vCPUs (AMD EPYC, Intel Xeon).", "r²SCAN relaxation of the glass in our DFT code, 6 runs (98 atoms): 150 to 453 s each on 16 vCPUs (AMD EPYC, Intel Xeon).", "levels of the glass in our DFT code, once with HSE06 and twice with dielectric-dependent PBE0, 6 runs (98 atoms): 297 to 705 s each on 16 vCPUs (AMD EPYC, Intel Xeon).", "melt and quench of the film with PET-MAD, 16 runs (126 atoms): 687 to 2,467 s each on 4 vCPUs (AMD EPYC, Intel Xeon).", "relaxation of the sheet on the film with PET-MAD and D3, 16 runs (162 atoms): 299 to 613 s each on 4 vCPUs (AMD EPYC, Intel Xeon).", "r²SCAN+rVV10 relaxation of the stack in our DFT code, 16 runs (162 atoms): 86 to 252 s each on 16 vCPUs (AMD EPYC, Intel Xeon)."]}